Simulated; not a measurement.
{"formula": "ScGe2TaO8", "space_group": "I-4m2", "property": "Pockels effect", "method": {"name": "r²SCAN perturbation theory for χ⁽²⁾, the Raman tensors, the Born charges and the vibrations at Γ, in a clamped cell at 0 K and at low optical frequency", "program": "The DFT code, with our own scripts for combining those by Veithen, Gonze and Ghosez's formula", "known_error": "In our tests on ten bulk crystals with gaps over 1.5 eV in r²SCAN, a main entry was typically 16% from the measured one and 0.6 to 1.3 times it, but three or four times off against films of AlN and GaN, and other entries were rougher."}, "notes": ["r is in Voigt's notation, with x, y and z along a, b and c. Symmetry gives the entries that aren't listed, and all change sign in the inverted crystal.", "Each largest value is over all polarisations of the light and directions of the field. The field's sense, which isn't given, is the one that makes r positive, and its parts' signs follow that.", "A field E changes the refractive index n by −n³rE/2.", "A direction in square brackets is a lattice vector's.", "The values leave out spin–orbit coupling.", "The remaining notes are on the crystal's structure and ground state.", "In a wide-gap oxide of Ti, V, Nb, Ta, Mo or W, the gap in r²SCAN is typically 0 to 15% below the measured edge of absorption, by our tests."], "values": {"largest_r_pm_per_V": 2.29, "largest_n3r_pm_per_V": 21.3, "largest_n3r_over_the_permittivity_along_the_field_pm_per_V": 1.27, "of_the_largest_r": {"light_polarised": "along [101]", "field": "at θ = 76° from z and φ = 0° from x", "electrons_part_pm_per_V": 0.37, "ions_part_pm_per_V": 1.92, "clamped_permittivity_along_the_field": 16.8, "vibrations_that_give_most": [{"frequency_cm-1": 238, "part_pm_per_V": 1.33, "kinetic_energy": "70% on O and 25% on Ta"}, {"frequency_cm-1": 186, "part_pm_per_V": 0.43, "kinetic_energy": "86% on O"}, {"frequency_cm-1": 340, "part_pm_per_V": -0.3, "kinetic_energy": "63% on Sc, 16% on Ge and 14% on O"}]}, "r_pm_per_V": {"r51": -2.22, "r13": -1.05}, "electrons_parts_pm_per_V": {"r51": -0.33, "r13": -0.37}, "ions_parts_pm_per_V": {"r51": -1.89, "r13": -0.68}, "refractive_indices_for_light_polarised": {"across c": 2.048, "along c": 2.162}}, "structure": {"cell": {"a": 6.572, "c": 6.209}, "sites": [["Sc", "2a", 0, 0, 0], ["Ge", "2b", 0, 0, 0.5], ["Ge", "2c", 0, 0.5, 0.25], ["Ta", "2d", 0, 0.5, 0.75], ["O", "8i", 0.1965, 0, 0.3125], ["O", "8i", 0.3163, 0, 0.9526]], "relaxed_in": "r²SCAN", "starting_structure": "a calculated one from the Alexandria database"}, "ground_state": {"method": "r²SCAN", "program": "dft", "energy_above_hull_meV_per_atom": 76, "magnetic_order": "none"}, "notes_on_the_results": {"notes": ["The electrons' response keeps r²SCAN's own gap, which is about 4.4 eV on its k-mesh, though a mesh can miss the band edges. The cell is clamped, as above its acoustic resonances, so the part that a piezoelectric strain adds is left out.", "The product n³r is largest for about the same light and field as r.", "The ratio of n³r to the clamped permittivity along the field is largest for about the same light and field as r."]}, "run_times": {"this_property": ["r²SCAN DFPT Raman tensors and χ⁽²⁾ with their ground state (12 atoms, 3×3×3 k-mesh, 4×4×4 k-mesh for the density and further k-points of its own for the field's response): 40 s on 16 vCPUs (Intel Xeon).", "r²SCAN DFPT Γ-point phonons, permittivity and Born charges with their ground state (12 atoms, 4×4×4 k-mesh, further k-points of its own for the field's response): 39 s on 16 vCPUs (Intel Xeon).", "Together these used 21 vCPU-minutes."]}}